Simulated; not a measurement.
{"formula": "IrPTe", "space_group": "Pbca", "property": "electric field gradients and quadrupole couplings", "method": {"name": "r²SCAN", "program": "dft", "known_error": "These runs use's own PAW data, which differ from the ground state's."}, "notes": ["The gradients are for atoms at rest. Vzz is the tensor's principal value of largest size. A coupling is the size of eQVzz/h, for the isotope's tabulated quadrupole moment Q (Stone, IAEA, INDC(NDS)-0833, 2021).", "Spin–orbit coupling is left out, which can move the gradients at and beside Ir and Te. In our tests it moved some heavy elements' by next to nothing, and Bi's in Bi₂Se₃ by over half.", "The remaining notes are on the crystal's structure and ground state.", "A real form can lie above another if it is made at high pressure or temperature. DFT can also misrank two forms, as r²SCAN puts rutile above anatase, and hcp Co above bcc."], "caution": "Some of these results are doubtful; see the notes after them.", "structure": {"cell": {"a": 6.069, "b": 6.089, "c": 12.305}, "sites": [["Ir", "8c", 0.0209, 0.174, 0.1418], ["P", "8c", 0.123, 0.5455, 0.1898], ["Te", "8c", 0.1197, 0.2112, 0.9271]], "relaxed_in": "r²SCAN", "starting_structure": "a calculated one from the Materials Project"}, "values": {"sites": {"Ir": {"Vzz_1e21_V_per_m2": -8.53, "asymmetry": 0.93, "Vzz_axis": "at 58° to its shortest bond (to P)", "isotope": "191Ir", "quadrupole_coupling_size_MHz": 168, "highest_NQR_line_MHz": 95.6}, "P": {"Vzz_1e21_V_per_m2": 8.86, "asymmetry": 0.18}, "Te": {"Vzz_1e21_V_per_m2": 19.2, "asymmetry": 0.41}}}, "ground_state": {"method": "r²SCAN", "program": "dft", "energy_above_hull_meV_per_atom": 36, "magnetic_order": "none"}, "notes_on_the_results": {"notes": ["By Löwdin's projections in the DFT code, Ir's d orbitals hold 8.06 electrons, and dxy + dx²−y² − (dxz + dyz)/2 − dz² is −0.09, with z along the axis of Vzz. These counts move charge from anions to cations, so they compare only between sites with like neighbours, and to about 0.03 electron. A positive imbalance makes Vzz more positive, but uneven p orbitals, which aren't counted, often outweigh it.", "The gradient at Ir is less sure than the known error says.", "Where the asymmetry is near 1, Vzz's sign and axis say little.", "The remaining notes are on the crystal's structure and ground state.", "Another structure of this formula, one built by analogy with a form of IrAsTe, in space group P2_13, lies 28 meV per atom below the crystal.", "Without spin–orbit coupling, a narrow gap in r²SCAN of a compound of Sb, Te, Hg or Tl can be too wide as well as too narrow."]}, "run_times": {"this_property": ["r²SCAN single point with electric field gradients (24 atoms, 100 k-points): 25 s on 4 vCPUs (Intel Xeon).", "r²SCAN single point (24 atoms, 100 k-points): 14 s on 16 vCPUs (AMD EPYC).", "Together these used 5.4 vCPU-minutes."]}}